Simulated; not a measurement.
{"formula": "Sr2Pd4Zn3Sn", "space_group": "P-4m2", "property": "relaxed structure and formation energy", "method": {"name": "r²SCAN", "program": "dft", "known_error": "On alloys and other crystals with few anions or none in our tests, it missed measured formation enthalpies by 0.05 eV per atom and volumes by 1.5% on average. Its competing phases and elements may have used any of our builds. Put on one zero, their energies agreed within 0.13 meV per atom in nine of ten, but about one magnetic run in fifty ended in another state."}, "notes": ["A learned potential took the relaxation's first steps, and DFT finished it. No distortion of lower symmetry was looked for, except any that an order of spins or orbitals brings, so the crystal may be unstable against one.", "The values with spin–orbit coupling rest on a further run, with no atom moved. All the others leave it out.", "The hull is built from a list of measured and predicted phases of these elements, in the same method. Most of those were relaxed by a learned potential and then loosely by DFT, which in a few left the potential's cell as it was.", "In our tests the cohesive energies of 22 transition metals missed by 0.4 eV per atom on average, and a compound carries its elements' errors in proportion.", "The states at the Fermi level are averaged over about 0.1 eV.", "A label such as Pd1 counts that element's sites, in the structure's order.", "Our list of phases has no other structure of this formula, so none was compared.", "r²SCAN puts grey tin, the reference for Sn, about 0.1 eV per atom too far below white tin, the metal (against the real difference in Mehl et al., arXiv:2010.07168). So a metal's formation energy can be about 0.1 eV too high for each Sn atom, as our fit to measured intermetallics also finds, with a wide scatter. That changes its energy above the hull only where elemental Sn is a competing phase."], "structure": {"cell": {"a": 4.381, "c": 10.668}, "sites": [["Sr", "2g", 0, 0.5, 0.237], ["Pd", "1a", 0, 0, 0], ["Pd", "1b", 0.5, 0.5, 0], ["Pd", "2g", 0, 0.5, 0.639], ["Zn", "1c", 0.5, 0.5, 0.5], ["Zn", "2g", 0, 0.5, 0.8774], ["Sn", "1d", 0, 0, 0.5]], "relaxed_in": "r²SCAN", "before_relaxation": {"source": "a calculated one from the Alexandria database", "space_group": "P-4m2", "cell": {"a": 4.364, "c": 11.036}, "sites": [["Sr", "2g", 0, 0.5, 0.2372], ["Pd", "1a", 0, 0, 0], ["Pd", "1b", 0.5, 0.5, 0], ["Pd", "2g", 0, 0.5, 0.6418], ["Zn", "1c", 0.5, 0.5, 0.5], ["Zn", "2g", 0, 0.5, 0.8744], ["Sn", "1d", 0, 0, 0.5]]}}, "values": {"formation_energy_eV_per_atom": -0.612, "energy_above_hull_meV_per_atom": 72, "cohesive_energy_eV_per_atom": 3.38, "band_gap_eV": 0.0, "states_at_fermi_level_per_eV_per_atom": 0.4, "unenhanced_sommerfeld_coefficient_mJ_per_K2_per_mol_of_atoms": 0.94, "density_g_per_cm3": 7.43, "volume_Å3_per_atom": 20.47, "magnetic_order": "none", "formation_energy_with_spin_orbit_eV_per_atom": -0.609, "band_gap_with_spin_orbit_eV": 0.0, "states_at_fermi_level_with_spin_orbit_per_eV_per_atom": 0.4, "dimensions_of_bonding": 3, "is_polar": false, "nearest_neighbours_Å": {"Pd–Zn": 2.54, "Pd–Sn": 2.65, "Sr–Zn": 3.33}, "neighbours": {"Sr": "6 Zn (4 at 3.33 and 2 at 3.56 Å), 8 Pd (4 at 3.34 and 4 at 3.37 Å) and 2 Sn at 3.56 Å", "Pd1 and Pd2": "4 Zn at 2.55 Å, 4 Pd at 3.10 Å and 4 Sr at 3.34 Å [distorted cuboctahedron]", "Pd3": "3 Zn (1 at 2.54 and 2 at 2.65 Å), 2 Sn at 2.65 Å and 4 Sr at 3.37 Å", "Zn1": "4 Pd at 2.65 Å, 4 Sn at 3.10 Å and 4 Sr at 3.56 Å [distorted cuboctahedron]", "Zn2": "5 Pd (1 at 2.54 and 4 at 2.55 Å) and 4 Sr at 3.33 Å", "Sn": "4 Pd at 2.65 Å, 4 Zn at 3.10 Å and 4 Sr at 3.56 Å [distorted cuboctahedron]"}, "lowest_mixture_of_other_formulas": [{"formula": "SrPd3Zn2", "space_group": "P6/mmm", "share_of_atoms": 0.6, "formation_energy_eV_per_atom": -0.676, "structure_is_from": "Alexandria"}, {"formula": "PdZn", "space_group": "P4/mmm", "share_of_atoms": 0.2, "formation_energy_eV_per_atom": -0.596, "structure_is_from": "the Materials Project"}, {"formula": "SrSn", "space_group": "Cmcm", "share_of_atoms": 0.2, "formation_energy_eV_per_atom": -0.795, "structure_is_from": "the Materials Project"}], "energy_above_that_mixture_meV_per_atom": 72}, "notes_on_the_results": {"notes": ["The formation energy is relative to fcc Sr (ferromagnetic in r²SCAN, unlike the real metal; the moments lower that metal by about 8 meV per Sr atom), fcc Pd (ferromagnetic in r²SCAN, unlike the real metal; the moments lower that metal by about 10 meV per Pd atom), hcp Zn and grey Sn.", "No lower state came from starting with parallel spins."]}, "run_times": {"relaxation_and_ground_state": ["The learned potential PET-MAD, first guess at the structure, which DFT may not use (10 atoms): 13 s on 4 vCPUs (AMD EPYC).", "r²SCAN single point, 5 runs (10 atoms): from 10 s (192 k-points, light settings) to 22 s (432 k-points) on 4 vCPUs (AMD EPYC), summing to 84 s.", "r²SCAN relaxation (10 atoms, 196 k-points, 5 steps): 12 s on 16 vCPUs (AMD EPYC).", "r²SCAN single point with band energies (10 atoms, 256 k-points, bands at 121 k-points): 15 s on 16 vCPUs (AMD EPYC).", "r²SCAN single point with density of states (10 atoms, 147 k-points, 1,176-point k-mesh for the density of states): 15 s on 16 vCPUs (AMD EPYC).", "r²SCAN+SOC single point with density of states (10 atoms, 147 k-points, 1,176-point k-mesh for the density of states): 56 s on 16 vCPUs (AMD EPYC).", "Together these used 33 vCPU-minutes."]}}